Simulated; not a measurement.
{"formula": "C8H18O12U", "space_group": "P-1", "property": "spin–orbit splittings at the band edges", "method": {"name": "r²SCAN with spin–orbit coupling", "program": "dft", "known_error": "In our tests on 11 semiconductors with no atom heavier than tellurium, r²SCAN's split-off energies were typically 5% under the measured ones (in Carrier and Wei, arXiv:cond-mat/0403409), while its gaps are usually too narrow, and its spin splittings have had only one test against measurement (Sakano et al., arXiv:1205.3005)."}, "notes": ["The bands, and so the gap, were made self-consistent with spin–orbit coupling, with no atom moved.", "The crystal has an inversion, which with time reversal keeps every level twofold, so no band's spins are split.", "Coordinates of k are in the reciprocal axes of the conventional cell.", "The remaining notes are on the crystal's structure and ground state.", "In a crystal of molecules, the gap in r²SCAN+rVV10 was typically 35 to 45% narrower than by G₀W₀ in our tests.", "With spin–orbit coupling a gap in r²SCAN+rVV10 is usually too narrow, so it needn't be nearer the real one than the gap without."], "structure": {"cell": {"a": 6.859, "b": 7.479, "c": 7.948, "alpha": 92.88, "beta": 116, "gamma": 98.61}, "sites": [["U", "1a", 0, 0, 0], ["H", "2i", 0.0539, 0.4193, 0.7362], ["H", "2i", 0.1898, 0.5675, 0.6346], ["H", "2i", 0.1916, 0.2006, 0.5291], ["H", "2i", 0.2533, 0.4911, 0.2146], ["H", "2i", 0.3398, 0.5224, 0.8663], ["H", "2i", 0.344, 0.0285, 0.5433], ["H", "2i", 0.3588, 0.1421, 0.754], ["H", "2i", 0.4478, 0.2195, 0.2744], ["H", "2i", 0.5006, 0.139, 0.1137], ["C", "2i", 0.1186, 0.7027, 0.8349], ["C", "2i", 0.1775, 0.5414, 0.7641], ["C", "2i", 0.3475, 0.1578, 0.615], ["C", "2i", 0.4683, 0.7, 0.374], ["O", "2i", 0.0726, 0.8935, 0.2081], ["O", "2i", 0.0723, 0.306, 0.1734], ["O", "2i", 0.2525, 0.8539, 0.9034], ["O", "2i", 0.3653, 0.5922, 0.2122], ["O", "2i", 0.3799, 0.1646, 0.1404], ["O", "2i", 0.4175, 0.6806, 0.5031]], "relaxed_in": "r²SCAN+rVV10", "starting_structure": "a measured one from the Crystallography Open Database"}, "values": {"r²SCAN_gap_without_the_coupling_eV": 2.74, "r²SCAN_gap_with_the_coupling_eV": 2.53, "valence_top_at": "zone-boundary point k = (0, 0.5, −0.5)", "conduction_bottom_at": "zone-boundary point k = (0, 0, 0.5)", "valence_spin_splitting_meV": 0, "valence_spin_splitting_coefficient_α_eV_Å": 0, "conduction_spin_splitting_meV": 0, "conduction_spin_splitting_coefficient_α_eV_Å": 0}, "ground_state": {"method": "r²SCAN+rVV10", "program": "dft", "energy_above_hull_meV_per_atom": 90, "magnetic_order": "none"}, "notes_on_the_results": {"notes": ["Without the coupling, the conduction edge at the zone-boundary point k = (−0.5, 0.5, 0.5) has three levels within 98 meV. With it, the second pair of levels there lies 102 meV higher than the first, and the third 793 meV higher. The closest fit to one threefold level has a split-off energy of 444 meV. That doesn't count as a value, since they may be unrelated f levels of U.", "Without the coupling, the valence edge isn't a threefold level that lies clear of the other bands, so it gets no split-off energy.", "The remaining notes are on the crystal's structure and ground state.", "Its volume ends 9% smaller than in the measured structure from which it began. The calculation leaves out thermal and zero-point expansion."]}, "run_times": {"this_property": ["r²SCAN single point, 2 runs (39 atoms): 5 s (36 k-points) and 24 s (120 k-points) on 16 vCPUs.", "r²SCAN single point with band energies, 2 runs (39 atoms, 36 k-points): 9 s (bands at 132 k-points) and 11 s (bands at 62 k-points) on 16 vCPUs (AMD EPYC).", "r²SCAN+SOC single point with band energies (39 atoms, 36 k-points, with a search for the band edges over many further k-points): 16 s on 16 vCPUs (AMD EPYC).", "Together these used 17 vCPU-minutes."]}}